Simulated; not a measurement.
{"formula": "Nb2FePt", "space_group": "P4/mmm", "property": "relaxed structure and formation energy", "method": {"name": "r²SCAN", "program": "dft", "known_error": "On magnetic metals in our tests, it missed measured formation enthalpies by 0.08 eV per atom and volumes by 2% on average. Its competing phases and elements may have used any of our builds. Put on one zero, their energies agreed within 0.13 meV per atom in nine of ten, but about one magnetic run in fifty ended in another state."}, "notes": ["A learned potential took the relaxation's first steps, and DFT finished it. No distortion of lower symmetry was looked for, except any that an order of spins or orbitals brings, so the crystal may be unstable against one.", "The values with spin–orbit coupling rest on a further run, with no atom moved and the spins started along c. All the others leave it out.", "The hull is built from a list of measured and predicted phases of these elements, in the same method. Most of those were relaxed by a learned potential and then loosely by DFT, which in a few left the potential's cell as it was.", "In our tests the cohesive energies of 22 transition metals missed by 0.4 eV per atom on average, and a compound carries its elements' errors in proportion.", "The states at the Fermi level are averaged over about 0.1 eV.", "The formation energy is relative to bcc Nb, ferromagnetic bcc Fe and fcc Pt.", "Our list of phases has no other structure of this formula, so none was compared.", "r²SCAN puts the magnetic metals Cr, Fe and Co too low in energy beside many of their compounds, so one that has been made can seem unstable, most of all where that element is among its competing phases. In our tests, the formation energies of CoSb, Co₂P, Zr₂Co, HfCo₂, FeGe, FeSi and Cr₃Si lay about 0.1 to 0.2 eV per atom above measured ones, but those of Pt's alloys with Cr or Fe (CrPt₃, FePt, FePt₃ and Fe₃Pt) lay about as far below.", "r²SCAN can give a metal moments that are too large, or that the real one lacks, and can choose the wrong order."], "caution": "Some of these results are doubtful; see the notes after them.", "values": {"formation_energy_eV_per_atom": -0.259, "energy_above_hull_meV_per_atom": 146, "cohesive_energy_eV_per_atom": 6.06, "band_gap_eV": 0.0, "states_at_fermi_level_per_eV_per_atom": 0.66, "unenhanced_sommerfeld_coefficient_mJ_per_K2_per_mol_of_atoms": 1.55, "density_g_per_cm3": 11.74, "volume_Å3_per_atom": 15.44, "magnetic_order": "ferromagnetic", "kind_of_order_is_decided_in_this_method": false, "net_moment_μB_per_formula_unit": 1.43, "formation_energy_with_spin_orbit_eV_per_atom": -0.253, "band_gap_with_spin_orbit_eV": 0.0, "states_at_fermi_level_with_spin_orbit_per_eV_per_atom": 0.67, "dimensions_of_bonding": 3, "is_polar": false, "nearest_neighbours_Å": {"Nb–Fe": 2.64, "Nb–Pt": 2.88}, "neighbours": {"Nb": "4 Fe at 2.64 Å, 4 Pt at 2.88 Å and 5 Nb (4 at 2.88 and 1 at 3.37 Å)", "Fe": "8 Nb at 2.64 Å and 4 Fe at 2.88 Å [cuboctahedron]", "Pt": "8 Nb at 2.88 Å and 4 Pt at 2.88 Å [cuboctahedron]"}, "shortest_distances_of_other_pairs_Å": {"Fe–Pt": 3.72}, "lowest_mixture_of_other_formulas": [{"formula": "Nb3Pt", "space_group": "Pm-3n", "share_of_atoms": 0.5, "formation_energy_eV_per_atom": -0.457, "structure_is_from": "the Materials Project"}, {"formula": "NbPt", "space_group": "P4/mmm", "share_of_atoms": 0.25, "formation_energy_eV_per_atom": -0.71, "structure_is_by_analogy": true}, {"formula": "Fe", "share_of_atoms": 0.25}], "energy_above_that_mixture_meV_per_atom": 146}, "structure": {"cell": {"a": 2.882, "c": 7.438}, "sites": [["Nb", "2g", 0, 0, 0.2265], ["Fe", "1c", 0.5, 0.5, 0], ["Pt", "1d", 0.5, 0.5, 0.5]], "relaxed_in": "r²SCAN", "before_relaxation": {"source": "a calculated one from the Alexandria database", "space_group": "P4/mmm", "cell": {"a": 2.856, "c": 7.568}, "sites": [["Nb", "2g", 0, 0, 0.224], ["Fe", "1c", 0.5, 0.5, 0], ["Pt", "1d", 0.5, 0.5, 0.5]]}}, "notes_on_the_results": {"notes": ["The magnetic order is undecided, since the lowest states are too close to rank with confidence."]}, "run_times": {"relaxation_and_ground_state": ["The learned potential PET-OMat, first guess at the structure, which DFT may not use (4 atoms): 8 s on 4 vCPUs (Intel Xeon).", "r²SCAN single point, 18 runs: from 7 s (4 atoms, 726 k-points, light settings) to 44 s (8 atoms, 400 k-points, spin-polarised, light settings) on 4 vCPUs (Intel Xeon), summing to 5.7 min.", "r²SCAN single point, 6 runs (spin-polarised): from 17 s (16 atoms, 196 k-points, light settings) to 48 s (8 atoms, 1,728 k-points) on 16 vCPUs, summing to 2.8 min.", "r²SCAN relaxation (4 atoms, 588 k-points, spin-polarised, 8 steps): 40 s on 4 vCPUs (Intel Xeon).", "r²SCAN relaxation, 8 runs (spin-polarised): from 10 s (8 atoms, 320 k-points, 5 steps) to 54 s (8 atoms, 1,728 k-points, 4 steps) on 16 vCPUs, summing to 3.9 min.", "r²SCAN single point with band energies (4 atoms, 3,456 k-points, bands at 288 k-points, spin-polarised): 25 s on 16 vCPUs (Intel Xeon).", "r²SCAN single point with density of states (4 atoms, 2,250 k-points, spin-polarised): 27 s on 4 vCPUs (Intel Xeon).", "r²SCAN+SOC single point with density of states (4 atoms, 2,250 k-points): 13 s on 16 vCPUs (AMD EPYC).", "Together these used 2.4 vCPU-hours."]}}